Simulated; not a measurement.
{"property": "migration barrier, by several methods", "host": "LiTaO3", "host_structure": "rhombohedral", "defect": "interstitial Ni", "charge": 2, "unpaired_electrons": 2, "definition": "The highest point of the lowest path that was found on which the guest can travel without end in at least one direction, counted from the defect's lowest form (a form is a relaxed local minimum), at a fixed charge and spin. As for diffusion in equilibrium, the path needn't pass through that form, though a guest that starts there has to get out of it first. The guest may take a host atom's site while that atom stays beside it (within 3.3 Å for the lowest form, unless the path has a lower one, and about 4.7 Å on the way, or 0.3 Å more in the larger cell). It leaves out the energy to form the defect, and any trapping at others. That path is r²SCAN's, for travel within the (0 0 1) plane. A rough first look in r²SCAN tried the charges +2, +1 and 0. This one was taken as the lowest of those over part of the gap. It needn't be the stable one at a given Fermi level.", "in_every_method": "The structures are r²SCAN's, in fixed supercells on the host's r²SCAN lattice, and the other methods' values are at those. A method shares the doubts of those that it builds on. There is no zero-point, thermal or spin–orbit term, and the two functionals have no added dispersion term. The number of unpaired electrons is held. A charged cell has a uniform background, and no correction, which would nearly cancel in a barrier.", "check_against_measurements": "The only measured barriers of interstitials in oxides were of H, Li and He in TiO₂, SnO₂ and In₂O₃. The methods agreed far better with each other than with those. The search can miss a lower form or path, which no later method would mend, and a measured barrier can include trapping or be along a harder direction.", "methods": [{"method": "r²SCAN", "program": "dft", "how": "Plane-wave PAW DFT, on the host's r²SCAN lattice, with the supercell fixed and all atoms free. Forms were relaxed from many starts and joined by climbing-image elastic bands, in r²SCAN at 420 eV, in 80 sites with one mean-value k-point. The search then went on from its low forms and hops in 250 sites with the Γ point. In all it took 145 relaxations and 99 bands in r²SCAN. r²SCAN's barrier is from single points on the deciding structures, at 520 eV with one mean-value k-point. Those runs were made earlier, and aren't among the times below.", "known_error": "It missed 5 measured barriers in oxides by 0.42 eV on average (at worst 1.16 too low).", "barrier_eV": 1.92}, {"method": "HSE06", "program": "dft", "how": "r²SCAN's value, plus the change from r²SCAN to HSE06 in self-consistent single points, in 80 sites at 520 eV with one mean-value k-point.", "known_error": "It missed 5 measured barriers in oxides by 0.44 eV on average (at worst 1.17 too low).", "barrier_eV": 1.95}, {"method": "RPA+ on r²SCAN's orbitals", "program": "dft", "how": "r²SCAN's value, plus the change from r²SCAN to exact exchange with random-phase correlation and a local short-range correction, evaluated once on r²SCAN's orbitals. That is for the whole cell of 80 sites at 500 eV, without the cores' correlation, at the one k-point (½, ½, 0).", "known_error": "It missed 5 measured barriers in oxides by 0.47 eV on average (at worst 1.16 too low). Another k-point moved its change by up to 0.24 eV in a test with a small gap, and by 0.03 or less in four others.", "barrier_eV": 2.07, "each_run_with_its_scf": ["19.4 minutes on 32 vCPUs, with 23 GiB", "19.8 minutes on 32 vCPUs, with 23 GiB"]}, {"method": "RPA+ on HSE06's orbitals", "program": "dft", "how": "HSE06's value, plus the change from HSE06 to exact exchange with random-phase correlation and a local short-range correction, evaluated once on HSE06's orbitals. That is for the whole cell of 80 sites at 500 eV, without the cores' correlation, at the one k-point (½, ½, 0).", "known_error": "It missed 5 measured barriers in oxides by 0.47 eV on average (at worst 1.16 too low). Other k-points moved its change by up to 0.05 eV in five hops in Si and Ge.", "barrier_eV": 2.1, "each_run_with_its_scf": ["26.5 minutes on 32 vCPUs, with 36 GiB", "25.5 minutes on 32 vCPUs, with 36 GiB"]}, {"method": "CCSD(T) embedded in RPA+", "program": "dft", "how": "The value in RPA+ on HSE06's orbitals, plus the change when coupled cluster with singles, doubles and perturbative triples replaces it for a region around the defect, in the same cell and at the same k-point. It keeps about 8 to 11 virtual natural orbitals for each occupied one, with an MP2 correction for more. The rest of the crystal stays in RPA+.", "known_error": "It missed 5 measured barriers in oxides by 0.46 eV on average (at worst 1.13 too low). A larger region or more virtual orbitals moved it by up to 0.03 eV in five simple closed-shell hops.", "why_null": "It wasn't run, since a region of whole shells, with all the nearest neighbours of the atoms that change, would have over about 33 occupied orbitals, the limit that was set for these machines' memory.", "barrier_eV": null}], "structures": {"about": "r²SCAN's places in the smaller cell, in Å, of the atoms near the change, at the minimum and then at the saddle, where like atoms are paired by nearness. The saddle needn't lie beside the minimum, so the arrows needn't show a single hop, and an atom's periodic image may be nearer to the guest than the place that is shown.", "unit_cell_ang": [[5.137, 0.0, 0.0], [-2.568, 4.449, 0.0], [0.0, 0.0, 13.802]], "supercell_ang": [[-5.137, 8.897, 0.0], [5.137, 8.897, 0.0], [-5.137, -2.966, -9.201]], "atoms": ["Ni 0.00 0.00 0.00 → 1.31 0.74 -0.34", "Li -2.56 1.50 -0.51 → -0.14 -0.03 1.57", "O 1.55 -0.16 -1.43 → 1.76 -0.35 -1.76", "O 0.94 1.62 0.82 → 0.85 1.83 1.10", "O -1.90 0.01 0.83 → -1.93 -0.06 0.87", "O -3.43 3.08 -1.45 → -3.47 3.15 -1.45", "O 0.99 -1.59 0.83 → 0.98 -1.55 0.77", "O -4.11 1.70 0.83 → -4.23 1.67 0.85", "Li -2.56 1.47 -2.57 → -2.52 1.46 -2.04", "O -0.71 1.41 -1.41 → -0.40 1.36 -1.36", "O -3.49 -0.09 -1.46 → -3.52 -0.16 -1.46", "O -1.56 2.74 0.84 → -1.61 2.80 0.80", "O -0.89 -1.26 -1.42 → -0.93 -1.31 -1.55", "O 3.23 -0.08 0.85 → 3.02 0.08 0.70", "O -0.61 -1.53 3.16 → -0.57 -1.47 3.08", "O -0.96 1.34 3.20 → -0.98 1.24 3.11", "O 1.68 0.21 3.16 → 1.63 0.21 3.16", "Ta -2.55 1.51 2.01 → -2.59 1.49 1.82", "O 1.66 3.17 -1.45 → 1.68 3.05 -1.36", "Li 2.60 1.48 -2.06 → 2.72 1.51 -2.36", "Ta 0.05 -0.03 4.13 → 0.03 0.00 4.22", "Ta 0.03 3.02 -0.47 → -0.03 3.10 -0.42", "Ta 2.63 -1.51 -0.51 → 2.68 -1.63 -0.51", "Ta 2.61 1.45 1.80 → 2.66 1.58 1.97", "Ta 0.01 0.01 -2.86 → 0.02 -0.02 -2.85", "Li -2.52 -1.48 2.51 → -2.52 -1.46 2.48", "Ta 0.03 -2.96 1.80 → 0.03 -2.94 1.77", "Ta -5.12 2.96 -0.49 → -5.12 2.95 -0.49", "Ta -2.58 -1.50 -0.48 → -2.49 -1.47 -0.51", "Li -2.56 4.44 0.23 → -2.61 4.42 0.23", "Li -5.12 0.04 0.23 → -5.11 0.01 0.15", "Li 0.03 2.97 2.52 → 0.02 2.94 2.63", "O -1.63 -2.73 0.85 → -1.61 -2.75 0.83", "Li 2.58 -1.47 2.51 → 2.55 -1.46 2.57"]}, "run_times": ["r²SCAN single point, in the DFT code, 2 runs (81 atoms): 16 to 19 s each on 16 vCPUs (AMD EPYC).", "HSE06 single point, in the DFT code, 2 runs (81 atoms): 80 to 149 s each on 16 vCPUs (AMD EPYC).", "RPA+ single point on r²SCAN's orbitals, in the DFT code, 2 runs (81 atoms): 1,163 to 1,187 s each on 32 vCPUs (AMD EPYC).", "RPA+ single point on HSE06's orbitals, in the DFT code, 2 runs (81 atoms): 1,529 to 1,593 s each on 32 vCPUs (AMD EPYC)."]}